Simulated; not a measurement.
{"formula": "K5AuAs2", "space_group": "P6_3/mmc", "property": "lattice thermal conductivity", "of": {"temperature_K": 600}, "method": {"name": "the phonons' Boltzmann equation by relaxation times, with three-phonon and isotope scattering, and wave-like tunnelling between branches, on forces from r²SCAN+rVV10", "program": "The DFT code and phono3py 4.13, with our own scripts for the force constants", "known_error": "In our tests near 300 K, some in PBEsol, crystals that were too anharmonic for this method or had imaginary modes came out at 0.3 to 4 times the measured value."}, "notes": ["An element's sites are numbered in the order in which the structure lists them.", "Wavevectors q are in the reciprocal axes of the conventional cell.", "The values leave out spin–orbit coupling."], "caution": "Some of these results are doubtful; see the notes after them.", "values": {"conductivity_W_per_m_K": null}, "structure": {"cell": {"a": 5.676, "c": 19.194}, "sites": [["K", "2c", "1/3", "2/3", 0.25], ["K", "4e", 0, 0, 0.1484], ["K", "4f", "1/3", "2/3", 0.0494], ["Au", "2d", "1/3", "2/3", 0.75], ["As", "4f", "1/3", "2/3", 0.6207]], "relaxed_in": "r²SCAN+rVV10", "starting_structure": "a measured one from the Crystallography Open Database"}, "ground_state": {"method": "r²SCAN+rVV10", "program": "dft", "energy_above_hull_meV_per_atom": 0, "magnetic_order": "none"}, "notes_on_the_results": {"notes": ["The conductivity isn't settled, since the fitted force constants give imaginary phonons, among them one of 10i cm⁻¹ at q = (4/13, 4/13, 0) (in the Brillouin zone of P6_3/mmc), with 63% of its kinetic energy on K (48% on K1), 25% on As and 12% on Au, so the crystal may be unstable at 0 K in this method, though the error from the fit or the k-points can be as large in a soft mode.", "With the imaginary modes simply left out, phono3py gives 0.42 W/(m K) at 600 K, as a mean over directions, with principal values from 0.37 to 0.45. That is by relaxation times and tunnelling, and without four-phonon scattering. It may be far off, and counts as no value. In our test in DFT, five real crystals with modes of up to 110i cm⁻¹ came out at 0.3 to 1.9 times their measured conductivities.", "Its harmonic spectrum, by frozen waves, leaves it unsettled whether any mode is imaginary. The lowest came out at 9i cm⁻¹ at Γ.", "The remaining notes are on the crystal's structure and ground state.", "At its size, the gap in r²SCAN+rVV10 is typically 20 to 40% too narrow, by our tests, and can be under half the real one."]}, "run_times": {"this_property": ["Drawing of randomly displaced supercells: 1 s on 4 vCPUs (AMD EPYC).", "r²SCAN+rVV10 single point, 58 runs: from 10 s (64 atoms, 3 k-points) to 52 s (80 atoms, 8 k-points) on 16 vCPUs (AMD EPYC), summing to 20 min.", "r²SCAN DFPT permittivity and Born charges with their ground state (16 atoms, 98 k-points, further k-points of its own for the field's response): 54 s on 16 vCPUs (AMD EPYC).", "phono3py, harmonic phonons, after a fit of force constants to given forces (16 atoms, 507 q-points): 22 s on 16 vCPUs (AMD EPYC).", "phono3py, phonon Boltzmann transport by relaxation times with three-phonon scattering, after a fit of force constants to given forces (16 atoms, 507 q-points): 90 s on 16 vCPUs (AMD EPYC).", "Together these used 6.1 vCPU-hours."]}}